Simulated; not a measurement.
{"formula": "YbAs", "space_group": "Fm-3m", "property": "the elastic constants, and the bulk, shear and Young's moduli", "method": {"name": "small strains, starting from the crystal as relaxed in OFR2", "program": "VASP 6.6.1", "run_in": "OFR2", "as_run": ["VASP strained the relaxed crystal, in OFR2."], "in_general": "The cell is strained slightly along each independent direction, its atoms are relaxed, and the elastic constants are read from the stresses, in the ground state's own method and magnetic order. The moduli are Hill's means for a dense polycrystal at 0 K. They say how a perfect crystal gives at first, and nothing of when it yields or breaks. Our DFT code, VASP or ABINIT gives the forces and stresses, and our own scripts fit the constants to them. Outside our DFT code they also relax the atoms, and they correct VASP's stress for its cutoff."}, "notes": ["VASP strained the relaxed crystal, in OFR2."], "caution": "Some of these results are doubtful; see the notes after them.", "values": {"bulk_modulus_in_GPa": 66, "shear_modulus_in_GPa": 37, "Young's_modulus_in_GPa": 93}, "structure": {"cell": {"a": 5.712}, "sites": [["Yb", "4a", 0, 0, 0], ["As", "4b", 0.5, 0.5, 0.5]], "relaxed_in": "OFR2", "starting_structure": "a measured one from the Crystallography Open Database"}, "notes_on_the_results": {"notes": ["Elastic constants in GPa (atoms relaxed under strains of about 2%): C₁₁ = 167, C₁₂ = 15.8, C₄₄ = 21.4.", "A polycrystal, by Hill's mean: bulk modulus 66.3 GPa, shear modulus 36.6 GPa, Young's modulus 92.7 GPa, Poisson's ratio 0.27. The crystal is so anisotropic that the mean is only a rough guide, since Reuss's and Voigt's bounds put the shear modulus between 30.0 and 43.2 GPa."]}, "run_times": {"this_calculation": ["The learned potential PET-OMat, finite-difference Hessian to precondition DFT's relaxation, 2 runs (2 atoms): 1 s each on 4 vCPUs (AMD EPYC).", "VASP, OFR2 relaxation in a fixed cell for the elastic constants, 2 runs (2 atoms, 20×20×20 k-mesh, 1 step): 3.4 to 3.6 min each on 32 vCPUs.", "Together these used 3.8 vCPU-hours."]}}